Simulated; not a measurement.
{"formula": "La2Ir4CuGe3", "space_group": "P-4m2", "property": "relaxed structure and formation energy", "method": {"name": "r²SCAN", "program": "our DFT code", "known_error": "On alloys and other crystals with few anions or none in our tests, it missed measured formation enthalpies by 0.05 eV per atom and volumes by 1.5% on average. Its competing phases and elements may have used any of our builds. Put on one zero, their energies agreed within 0.13 meV per atom in nine of ten, but about one magnetic run in fifty ended in another state."}, "notes": ["A learned potential took the relaxation's first steps, and DFT finished it. No distortion of lower symmetry was looked for, except any that an order of spins or orbitals brings, so the crystal may be unstable against one.", "The values with spin–orbit coupling rest on a further run, with no atom moved. All the others leave it out. In our tests on six compounds, our DFT code and VASP differed by 0.01 eV per atom on average in the coupling's effect on the formation energy.", "The hull is built from a list of measured and predicted phases of these elements, in the same method. Most of those were relaxed by a learned potential and then loosely by DFT, which in a few left the potential's cell as it was.", "In our tests the cohesive energies of 22 transition metals missed by 0.4 eV per atom on average, and a compound carries its elements' errors in proportion.", "The states at the Fermi level are averaged over about 0.1 eV.", "A label such as Ir1 counts that element's sites, in the structure's order.", "The formation energy is relative to double hcp La, fcc Ir, fcc Cu and diamond Ge.", "Our list of phases has no other structure of this formula, so none was compared."], "structure": {"cell": {"a": 4.222, "c": 10.338}, "sites": [["La", "2g", 0, 0.5, 0.2571], ["Ir", "1a", 0, 0, 0], ["Ir", "1b", 0.5, 0.5, 0], ["Ir", "2g", 0, 0.5, 0.6328], ["Cu", "1c", 0.5, 0.5, 0.5], ["Ge", "1d", 0, 0, 0.5], ["Ge", "2g", 0, 0.5, 0.8719]], "relaxed_in": "r²SCAN", "before_relaxation": {"source": "a calculated one from the Alexandria database", "space_group": "P-4m2", "cell": {"a": 4.238, "c": 10.467}, "sites": [["La", "2g", 0, 0.5, 0.2561], ["Ir", "1a", 0, 0, 0], ["Ir", "1b", 0.5, 0.5, 0], ["Ir", "2g", 0, 0.5, 0.6337], ["Cu", "1c", 0.5, 0.5, 0.5], ["Ge", "1d", 0, 0, 0.5], ["Ge", "2g", 0, 0.5, 0.8715]]}}, "values": {"formation_energy_eV_per_atom": -0.764, "energy_above_hull_meV_per_atom": 19, "cohesive_energy_eV_per_atom": 5.95, "band_gap_eV": 0.0, "states_at_fermi_level_per_eV_per_atom": 0.5, "unenhanced_sommerfeld_coefficient_mJ_per_K2_per_mol_of_atoms": 1.17, "density_g_per_cm3": 11.97, "volume_Å3_per_atom": 18.43, "magnetic_order": "none", "formation_energy_with_spin_orbit_eV_per_atom": -0.75, "band_gap_with_spin_orbit_eV": 0.0, "states_at_fermi_level_with_spin_orbit_per_eV_per_atom": 0.52, "dimensions_of_bonding": 3, "is_polar": false, "nearest_neighbours_Å": {"Ir–Ge": 2.47, "Ir–Cu": 2.52, "La–Ir": 3.2}, "neighbours": {"La": "8 Ir (4 at 3.20 and 4 at 3.39 Å), 6 Ge (4 at 3.27 and 2 at 3.28 Å) and 2 Cu at 3.28 Å", "Ir1 and Ir2": "4 Ge at 2.49 Å, 4 Ir at 2.99 Å and 4 La at 3.39 Å", "Ir3": "3 Ge (1 at 2.47 and 2 at 2.52 Å), 2 Cu at 2.52 Å and 4 La at 3.20 Å", "Cu": "4 Ir at 2.52 Å, 4 Ge at 2.99 Å and 4 La at 3.28 Å [distorted cuboctahedron]", "Ge1": "4 Ir at 2.52 Å, 4 Cu at 2.99 Å and 4 La at 3.28 Å [distorted cuboctahedron]", "Ge2": "5 Ir (1 at 2.47 and 4 at 2.49 Å) and 4 La at 3.27 Å"}, "shortest_distances_of_other_pairs_Å": {"Ge–Ge": 3.99}, "lowest_mixture_of_other_formulas": [{"formula": "LaIr2Ge2", "space_group": "P4/nmm", "share_of_atoms": 0.5, "formation_energy_eV_per_atom": -0.869, "structure_is_from": "the Materials Project"}, {"formula": "LaIr2Ge", "space_group": "I4_1/amd", "share_of_atoms": 0.4, "formation_energy_eV_per_atom": -0.871, "structure_is_by_analogy": true}, {"formula": "Cu", "share_of_atoms": 0.1}], "energy_above_that_mixture_meV_per_atom": 19}, "notes_on_the_results": {"notes": ["The relaxed crystal is itself among the listed phases, one from Alexandria.", "No lower state came from starting with parallel or opposed spins."]}, "run_times": {"relaxation_and_ground_state": ["The learned potential PET-MAD, first guess at the structure, which DFT may not use (10 atoms): 13 s on 4 vCPUs (Intel Xeon).", "Our DFT code, r²SCAN single point, 8 runs (10 atoms): from 12 s (196 k-points, light settings) to 32 s (196 k-points, spin-polarised, light settings) on 4 vCPUs (AMD EPYC), summing to 2.9 min.", "Our DFT code, r²SCAN single point, 4 runs (20 atoms, spin-polarised, light settings): from 15 s (98 k-points) to 27 s (108 k-points) on 16 vCPUs (AMD EPYC), summing to 87 s.", "Our DFT code, r²SCAN relaxation (10 atoms, 196 k-points, 5 steps): 29 s on 4 vCPUs (AMD EPYC).", "Our DFT code, r²SCAN single point with band energies (10 atoms, 256 k-points, bands at 126 k-points): 12 s on 16 vCPUs (AMD EPYC).", "Our DFT code, r²SCAN single point with density of states (10 atoms, 147 k-points, 1,176-point k-mesh for the density of states): 31 s on 4 vCPUs (AMD EPYC).", "Our DFT code, r²SCAN+SOC single point with density of states (10 atoms, 147 k-points, 1,176-point k-mesh for the density of states): 31 s on 16 vCPUs (AMD EPYC).", "Together these used 51 vCPU-minutes."]}}